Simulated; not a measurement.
{"formula": "IrSbSe4", "space_group": "C2/m", "property": "orbital make-up of the electronic states", "method": {"name": "r²SCAN+rVV10, with Löwdin's projections of the states", "program": "our DFT code", "known_error": "In our tests on 61 crystals, our DFT code and VASP agreed within 0.05 eV on a centre and 1 point on a share nine times in ten, but another choice of orbitals often changes a share by 10 to 60% of itself, and typically moves a centre by 0.1 eV, or by 0.3 for an early metal's d and 0.7 for a metal's p."}, "notes": ["Our DFT code projects the states on free atoms' orbitals, made orthogonal by Löwdin's method, and our own script averages over energy, so counts and shares are approximate.", "A shell's centre is the mean energy of the middle 80% of its filled states, over all its element's atoms, and its marks are the means around their 10% and 90% points. Its count includes its share of the bonds, so a formally empty shell has one too.", "Energies are from the valence-band top, and states are counted down to −12 eV, or −17 for Sb 5s, Sb 5p and Se 4p. A shell may have gaps between its marks, so its centre is a mean and needn't be a level. Weight in a distant band can pull a mark far out, and the centre too.", "The shares of the highest filled and the lowest empty state are means over any states that are degenerate with them. Those within 0.3 eV can differ, since a flatter band nearby can outweigh that state.", "The rest of the states lies in shells that aren't named, such as most elements' outer s, or in no orbital, as between the atoms. Most metals' empty p shells aren't projected on, so their neighbours' counts and shares take in part of that weight.", "These states are calculated without spin–orbit coupling, which would split Ir 5d, Sb 5p and Se 4p.", "The remaining notes are on the crystal's structure and ground state.", "Without spin–orbit coupling, a narrow gap in r²SCAN+rVV10 of a compound of Sb, Te, Hg or Tl can be too wide as well as too narrow."], "structure": {"cell": {"a": 13.192, "b": 3.764, "c": 6.516, "beta": 117.69}, "sites": [["Ir", "2a", 0, 0, 0], ["Sb", "2d", 0, 0.5, 0.5], ["Se", "4i", 0.1271, 0, 0.8128], ["Se", "4i", 0.3846, 0, 0.742]], "relaxed_in": "r²SCAN+rVV10", "starting_structure": "a calculated one from the Alexandria database"}, "values": {"filled_shells": {"Ir 5d": {"electrons_per_atom": 7.6, "centre_eV": -2.81, "lower_mark_eV": -5.1, "upper_mark_eV": -0.8}, "Sb 5s": {"electrons_per_atom": 1.6, "centre_eV": -9.96, "lower_mark_eV": -14.8, "upper_mark_eV": -5.0}, "Sb 5p": {"electrons_per_atom": 2.6, "centre_eV": null, "lower_mark_eV": null, "upper_mark_eV": -1.7}, "Se 4p": {"electrons_per_atom": 4.3, "centre_eV": -3.19, "lower_mark_eV": -6.0, "upper_mark_eV": -0.8}}, "shares_within_0.3_eV_of_the_valence_band_top_percent": {"Se 4p": 76, "Ir 5d": 20, "Sb 5p": 1, "the rest": 3}, "shares_within_0.3_eV_of_the_conduction_band_bottom_percent": {"Se 4p": 61, "Sb 5s": 17, "Ir 5d": 17, "Sb 5p": 2, "the rest": 3}, "shares_of_the_highest_filled_state_percent": {"Se 4p": 99, "the rest": 1}, "shares_of_the_lowest_empty_state_percent": {"Se 4p": 70, "Sb 5s": 26, "the rest": 4}}, "ground_state": {"method": "r²SCAN+rVV10", "program": "our DFT code", "energy_above_hull_meV_per_atom": 0, "magnetic_order": "none"}, "notes_on_the_results": {"notes": ["Part of Sb 5p lies far down, among the s bands, which pull its lower mark down to −13.6 eV, and can pull its centre too, which comes out at −5.59 eV, so neither is given as a value."]}, "run_times": {"this_property": ["Our DFT code, r²SCAN+rVV10 single point with density of states (6 atoms, 320 k-points, 2,560-point k-mesh for the density of states): 28 s on 16 vCPUs (AMD EPYC)."]}}